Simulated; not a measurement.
{"formula": "ZnAu2F8", "space_group": "P2_1/c", "property": "Raman spectrum", "method": {"name": "harmonic modes at Γ, from force constants, Born charges and Raman tensors by perturbation theory in r²SCAN, with Placzek's formula for a powder's areas at 532 nm and 300 K, off resonance", "program": "The DFT code, with our own scripts for the modes, their symmetries and their areas", "known_error": "In our tests on 40 insulators, half of 110 measured Raman lines were met within 1.4%, and nine in ten within 7%; the line of largest area was the one that is measured strongest in 8 of 10 crystals (whose spectra we took from memory), and no efficiency was set against a measured one."}, "notes": ["Strongest means of largest area. Widths aren't calculated, and a narrow line may stand taller.", "Only a few kinds of bond are examined in naming a mode's motion, so it may also stretch others.", "The values leave out spin–orbit coupling.", "The remaining notes are on the crystal's structure and ground state.", "In our tests on compounds of Rh, Ir, Pd, Pt or Au with oxygen or a halogen, the gap in r²SCAN was typically 30 to 50% narrower than HSE06's, which may itself be too wide."], "caution": "Some of these results are doubtful; see the notes after them.", "values": {"lines_allowed_by_symmetry": 30, "strongest_line_cm-1": 593, "strongest_line_percent_of_area": 56, "strongest_line_efficiency_1e-9_per_cm_per_sr": 670, "total_efficiency_1e-9_per_cm_per_sr": 1200, "lines": [{"frequency_cm-1": 34, "symmetry": "Ag", "area_percent_of_strongest": null, "kinetic_energy_and_motion": "Au 69%, F 31%"}, {"frequency_cm-1": 62, "symmetry": "Ag", "area_percent_of_strongest": 1, "kinetic_energy_and_motion": "Au 64%, F 36%"}, {"frequency_cm-1": 66, "symmetry": "Bg", "area_percent_of_strongest": "<1", "kinetic_energy_and_motion": "Au 67%, F 33%"}, {"frequency_cm-1": 70, "symmetry": "Bg", "area_percent_of_strongest": "<1", "kinetic_energy_and_motion": "Au 71%, F 29%"}, {"frequency_cm-1": 70, "symmetry": "Ag", "area_percent_of_strongest": "<1", "kinetic_energy_and_motion": "Au 66%, F 34%"}, {"frequency_cm-1": 94, "symmetry": "Bg", "area_percent_of_strongest": 2, "kinetic_energy_and_motion": "Au 76%, F 24%"}, {"frequency_cm-1": 98, "symmetry": "Bg", "area_percent_of_strongest": 6, "kinetic_energy_and_motion": "F 89%"}, {"frequency_cm-1": 126, "symmetry": "Ag", "area_percent_of_strongest": "<1", "kinetic_energy_and_motion": "F 88%"}, {"frequency_cm-1": 130, "symmetry": "Ag", "area_percent_of_strongest": 1, "kinetic_energy_and_motion": "F 92%"}, {"frequency_cm-1": 144, "symmetry": "Bg", "area_percent_of_strongest": 7, "kinetic_energy_and_motion": "F 89%"}, {"frequency_cm-1": 170, "symmetry": "Ag", "area_percent_of_strongest": "<1", "kinetic_energy_and_motion": "F 80%, Au 20%"}, {"frequency_cm-1": 199, "symmetry": "Bg", "area_percent_of_strongest": 9, "kinetic_energy_and_motion": "F 96%"}, {"frequency_cm-1": 215, "symmetry": "Bg", "area_percent_of_strongest": "<1", "kinetic_energy_and_motion": "F 94%"}, {"frequency_cm-1": 218, "symmetry": "Ag", "area_percent_of_strongest": "<1", "kinetic_energy_and_motion": "F 95%"}, {"frequency_cm-1": 232, "symmetry": "Ag", "area_percent_of_strongest": "<1", "kinetic_energy_and_motion": "F 89%"}, {"frequency_cm-1": 245, "symmetry": "Ag", "area_percent_of_strongest": 16, "kinetic_energy_and_motion": "F 100%"}, {"frequency_cm-1": 253, "symmetry": "Bg", "area_percent_of_strongest": "<1", "kinetic_energy_and_motion": "F 87%"}, {"frequency_cm-1": 263, "symmetry": "Bg", "area_percent_of_strongest": 2, "kinetic_energy_and_motion": "F 98%"}, {"frequency_cm-1": 283, "symmetry": "Bg", "area_percent_of_strongest": 2, "kinetic_energy_and_motion": "F 96%"}, {"frequency_cm-1": 290, "symmetry": "Ag", "area_percent_of_strongest": 2, "kinetic_energy_and_motion": "F 95%"}, {"frequency_cm-1": 321, "symmetry": "Bg", "area_percent_of_strongest": "<1", "kinetic_energy_and_motion": "F 95%"}, {"frequency_cm-1": 323, "symmetry": "Ag", "area_percent_of_strongest": "<1", "kinetic_energy_and_motion": "F 94%"}, {"frequency_cm-1": 522, "symmetry": "Bg", "area_percent_of_strongest": 2, "kinetic_energy_and_motion": "F 96%; stretches Au–F"}, {"frequency_cm-1": 522, "symmetry": "Ag", "area_percent_of_strongest": 7, "kinetic_energy_and_motion": "F 96%; stretches Au–F"}, {"frequency_cm-1": 547, "symmetry": "Ag", "area_percent_of_strongest": "<1", "kinetic_energy_and_motion": "F 83%, Au 17%; stretches Au–F"}, {"frequency_cm-1": 547, "symmetry": "Bg", "area_percent_of_strongest": 7, "kinetic_energy_and_motion": "F 95%; stretches Au–F"}, {"frequency_cm-1": 593, "symmetry": "Ag", "area_percent_of_strongest": 100, "kinetic_energy_and_motion": "F 100%; stretches Au–F"}, {"frequency_cm-1": 607, "symmetry": "Bg", "area_percent_of_strongest": 2, "kinetic_energy_and_motion": "F 92%; stretches Au–F"}, {"frequency_cm-1": 609, "symmetry": "Ag", "area_percent_of_strongest": 6, "kinetic_energy_and_motion": "F 87%; stretches Au–F"}, {"frequency_cm-1": 647, "symmetry": "Bg", "area_percent_of_strongest": "<1", "kinetic_energy_and_motion": "F 87%; stretches Au–F"}], "optical_modes_by_where_symmetry_allows_them": {"Raman": "15Ag + 15Bg", "infrared": "17Au + 16Bu"}, "mean_electronic_permittivity": 2.85}, "structure": {"cell": {"a": 5.517, "b": 5.509, "c": 10.777, "beta": 109.73}, "sites": [["Zn", "2a", 0, 0, 0], ["Au", "4e", 0.3673, 0.2057, 0.3367], ["F", "4e", 0.0674, 0.1004, 0.1914], ["F", "4e", 0.1657, 0.2052, 0.4561], ["F", "4e", 0.329, 0.6902, 0.5199], ["F", "4e", 0.4357, 0.7006, 0.2783]], "relaxed_in": "r²SCAN", "starting_structure": "a measured one from the Crystallography Open Database"}, "ground_state": {"method": "r²SCAN", "program": "dft", "energy_above_hull_meV_per_atom": 0, "magnetic_order": "none"}, "notes_on_the_results": {"notes": ["Its lines under 50 cm⁻¹ aren't counted among the strongest, in the shares or in the efficiencies. They lie close to the laser's own line, and their areas go nearly as the inverse square of an unsure frequency. As calculated, and in percent of the strongest line above 50 cm⁻¹, the area is 3 at 34 cm⁻¹.", "In the vibration at 593 cm⁻¹, with the largest move of an atom taken as 0.1 Å, the first-order changes of length include +0.04 to +0.10 Å for Au–F (1.90 to 1.96 Å long, and changing most at 1.94) and −0.08 to −0.05 Å for Zn–F (2.00 to 2.04 Å long, and changing most at 2.04).", "For the three strongest lines above 50 cm⁻¹, the sites with at least 15% of the kinetic energy are: F3 (41%), F1 (34%) and F2 (18%) in the Ag line at 593 cm⁻¹; F3 (37%), F1 (30%) and F4 (22%) in the Ag line at 245 cm⁻¹; F4 (69%) and F2 (21%) in the Bg line at 199 cm⁻¹. An element's sites are numbered in the structure's order.", "With a least direct gap of only 2.38 eV in r²SCAN, the Raman strengths are rough, and in our test a gap of 1.2 eV gave ZnO the wrong strongest line. They grow fast as a gap narrows, so any error in the gap shows in them, and a laser of 2.33 eV that is near the real gap, or above it, gives other strengths, by resonance.", "A separate calculation of its harmonic spectrum, by frozen waves, found no imaginary mode at its own wavevectors.", "The remaining notes are on the crystal's structure and ground state.", "Learned potentials relaxed some other structures of this formula and put them higher, and DFT didn't calculate them, so one may still be lower."]}, "run_times": {"this_property": ["r²SCAN DFPT Γ-point phonons, permittivity and Born charges with their ground state (22 atoms, 48 k-points, further k-points of its own for the field's response): 1.8 min on 16 vCPUs (AMD EPYC).", "r²SCAN DFPT Raman tensors and χ⁽²⁾ with their ground state (22 atoms, 48 k-points, further k-points of its own for the field's response): 3.4 min on 16 vCPUs (AMD EPYC).", "Together these used 83 vCPU-minutes."]}}